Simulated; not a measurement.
{"step": "Me-amd* + H2O2* → HMe-amd* + OOH*", "abbreviations": {"HMe-amd": "N,N'-dimethylacetamidine, C4H10N2", "Me-amd": "N,N'-dimethylacetamidinate, C4H9N2"}, "face": "Cu(111)", "about": "Part of a network of reactions for the thermal atomic layer deposition of Cu on itself. The slab was cut from the crystal at rev-vdW-DF2's lattice (a = 3.608 Å), and is 6.2 Å thick, with its lowest 50% of atoms held. In rev-vdW-DF2's tests of this slab with Cl, CO and an adatom, a finer k-mesh than the energies' moved an energy of adsorption by up to 0.02 eV (1.4%), a wider cell (where the site was the same) by 0.03 eV (2.2%), and more held layers by 0.04 eV (3.0%), where the percentages are of those energies' mean size.", "method": "Plane-wave PAW DFT in our DFT code. rev-vdW-DF2 made the structures and vibrations, from starts that learned potentials proposed, and r²SCAN+rVV10, optB88-vdW and RPBE are single points on those structures. optB88-vdW is close kin to rev-vdW-DF2, so their agreement shows little, and RPBE has no dispersion, so it binds large fragments too weakly. A star marks what is adsorbed. Each fragment is alone in its cell on a clean face, where a film that grows is crowded and rough. Energies are electronic, with no zero-point energy unless they say so. The slab is Cu64, with its lowest 32 atoms held, in a cell of 0.90 nm² by 25 Å, with a dipole correction. Its k-mesh is 2×2 shifted for structures and 4×4 shifted for energies, which are extrapolated from a Gaussian smearing of 0.2 eV. Each energy had a search for lower electronic states. rev-vdW-DF2's also tested for a magnet, and the other methods have spin only where it found one. Wavenumbers are with the slab held still, so by the reduced mass the stretch of a bond to one of its atoms is too low, by up to about half where that atom is much the lighter. Reactants and products are each at their lowest found, and apart, from runs that aren't among those timed here. Atoms count as bonded within 1.22 times the sum of their covalent radii plus 0.1 Å, and hollows of different stacking aren't told apart.", "search": "The learned potential PET-MAD began 18 scans and 40 guesses with the bonds half made, and refined the lowest, which it also tried at 24 other places. Another learned potential climbed from 32 copies of the lowest tops. DFT tried 3 of the lowest paths, and a lower one may exist. Moves between sites and conformers are taken to be faster than the step. One calculator jumped between all these structures, which is the likely cause of any warning on its trajectory's energy.", "known_errors": ["Against 15 barriers of small molecules on Ru, Rh, Ir and NiAl, derived from measurements (three are those of functionals that match molecular beams, one of them RPBE), the mean absolute error was 0.41 eV (46% of the mean size) in rev-vdW-DF2, 0.50 (55%) in r²SCAN+rVV10, 0.35 (39%) in optB88-vdW and 0.16 (18%) in RPBE. On average rev-vdW-DF2 put the 7 from the gas 0.56 eV (77%) too low, the 5 splittings on the surface 0.29 eV (31%) too low and the 3 recombinations 0.28 eV (22%) too high. In rev-vdW-DF2, 29 differences between them of over 0.2 eV (0.87 on average) were 58% off, and 86% had the right sign. So rev-vdW-DF2 missed our pass mark (0.2 eV and 25%, with differences under 50% off and 85% right in sign). RPBE met it. Trends between faces are barely tested. No measured case had a halogen, a precursor or a large ligand, or was on Mo or a silicide.", "A random 162 steps were searched again on PET-MAD alone, about three times as hard and from another seed. In rev-vdW-DF2 its top was over 0.1 eV lower (about 14% of a typical barrier) in 24, and that much higher in 11. Only 10 of the lower ones were converged saddles that lead to the products, and those were at most 0.5 eV lower.", "As a test of the program alone, VASP made r²SCAN+rVV10 single points on the same structures for 1099 steps of smaller fragments without spin. Its barriers differed from our DFT code's by a mean 0.004 eV (0.6% of their mean size), and by at most 0.03."], "outcome": "The top is a saddle that was converged on DFT's forces, with a negative curvature along its mode. DFT relaxations from its two sides gave the structures before and after it. Those could stop at 0.05 eV/Å, so either may be a shelf and no true minimum.", "top_above_the_reactants_eV": {"rev-vdW-DF2": -0.07, "r²SCAN+rVV10": -0.13, "optB88-vdW": -0.08, "RPBE": 0.34, "range": "0.47 eV, 303% of their mean size (0.06 eV without RPBE)"}, "reaction_energy_eV": {"rev-vdW-DF2": -0.12, "r²SCAN+rVV10": -0.18, "optB88-vdW": -0.15, "RPBE": -0.02, "range": "0.16 eV, 136% of their mean size (0.06 eV without RPBE)", "signs": "too near zero to tell"}, "rates": {"about": "By transition-state theory, at kT/h over the highest in free energy of the top and the two sides, with no tunnelling, diffusion or count of equivalent paths. Where two fragments meet, a constant is per site, and is to be multiplied by both coverages. The adsorbate's atoms vibrate harmonically on a rigid slab, with imaginary modes and those under 50 cm⁻¹ raised to that, which understates the entropy of what is loosely bound.", "°C": [200, 300, 400], "forward": {"rev-vdW-DF2_zero_point_change_to_the_top_eV": -0.07, "rev-vdW-DF2_prefactor_over_the_top_at_300_°C_per_s": "3.1e+10", "log10_rate_constant_per_s": {"rev-vdW-DF2": [12.1, 11.8, 11.5], "r²SCAN+rVV10": [12.7, 12.3, 12.0], "optB88-vdW": [12.1, 11.8, 11.6], "RPBE": [7.7, 8.1, 8.4], "range": [5.0, 4.2, 3.6], "range_without_RPBE": [0.6, 0.5, 0.5]}}, "backward": {"rev-vdW-DF2_zero_point_change_to_the_top_eV": -0.09, "rev-vdW-DF2_prefactor_over_the_top_at_300_°C_per_s": "3.6e+11", "log10_rate_constant_per_s": {"rev-vdW-DF2": [12.0, 11.9, 11.8], "r²SCAN+rVV10": [12.1, 12.0, 11.9], "optB88-vdW": [11.8, 11.7, 11.7], "RPBE": [8.6, 9.1, 9.5], "range": [3.5, 2.9, 2.4], "range_without_RPBE": [0.3, 0.3, 0.2]}}}, "in_rev-vdW-DF2": {"apart": {"Me-amd*": "N to 1 Cu (×2)", "H2O2*": "O to 1 Cu", "HMe-amd*": "N to 1 Cu", "OOH*": "O to 2 Cu; O to 1 Cu"}, "along_the_path": {"before": {"eV_against_the_top_on_the_structures_mesh": -0.13, "parting_O16–H17_Å": 1.01, "forming_N5–H17_Å": 1.76, "bonded": "N to 1 Cu (×2); O to 1 Cu"}, "top": {"eV_against_the_top_on_the_structures_mesh": 0.0, "parting_O16–H17_Å": 1.22, "forming_N5–H17_Å": 1.29, "bonded": "N to 1 Cu (×2); O to 1 Cu"}, "after": {"eV_against_the_top_on_the_structures_mesh": -0.06, "parting_O16–H17_Å": 1.53, "forming_N5–H17_Å": 1.09, "bonded": "N to 1 Cu (×2); O to 1 Cu (×2)"}}, "at_the_top": {"bonds_to_the_slab_Å": {"N5–Cu(s)": [2.13], "N11–Cu(s)": [2.02], "O16–Cu(s)": [2.08]}, "own_bonds_Å": {"C1–N5": 1.47, "N5–C6": 1.37, "C6–C7": 1.5, "C6–N11": 1.32, "N11–C12": 1.46, "N5–H17": 1.29, "O16–H17": 1.22, "O16–O18": 1.5}, "bader_charge_e": -0.57, "bader_charges_e": {"C1": 0.32, "N5": -1.1, "C6": 0.98, "C7": 0.01, "N11": -1.12, "C12": 0.32, "O16": -0.57, "O18": -0.62}, "work_function_eV": {"clean": 5.02, "with_it": 3.71}, "d_band_centre_of_the_bonded_atoms_when_clean_eV": -2.44, "largest_move_of_a_slab_atom_Å": 0.17, "wavenumbers_cm-1": "649i 59 66 85 101 116 123 173 176 191 194 215 241 258 282 311 337 400 420 485 533 555 638 727 801 954 1000 1022 1072 1091 1104 1124 1136 1211 1212 1335 1359 1378 1406 1409 1425 1430 1436 1444 1455 1535 1670 2873 2903 2945 2946 2963 2975 2999 3018 3055 3434", "structure_Å": "C1 0.00 0.00 2.94; H2 1.07 0.23 2.82; H3 -0.18 -1.00 2.51; H4 -0.25 -0.04 4.01; N5 -0.85 0.96 2.22; C6 -0.94 2.24 2.72; C7 -0.13 2.63 3.93; H8 0.86 2.16 3.89; H9 -0.61 2.29 4.86; H10 0.01 3.71 3.98; N11 -1.77 3.07 2.13; C12 -2.12 4.31 2.83; H13 -1.35 5.10 2.69; H14 -3.06 4.69 2.41; H15 -2.27 4.14 3.91; O16 -3.23 0.20 2.10; H17 -2.08 0.58 2.18; O18 -2.84 -1.25 2.18; H19 -3.73 -1.67 2.14; Cu(s) -0.84 0.70 0.11; Cu(s) -2.20 2.93 0.17; Cu(s) -3.53 0.66 0.09"}}, "notes": ["In rev-vdW-DF2, r²SCAN+rVV10, optB88-vdW the top lies below the reactants or the products, so the barrier is only the rise to the higher of those."], "notes_on_the_results": {"doubts": ["The minimum just before the top, with the reactants side by side, lies 0.19 eV below them apart, so the barrier from there is that much higher."]}, "run_times": ["a search for a fragment's poses with the learned potential PET-MAD (79 atoms): 983 s on 16 vCPUs (Intel Xeon).", "a search for a step's saddles with the learned potential PET-MAD (83 atoms): 2,077 s on 16 vCPUs (AMD EPYC).", "rev-vdW-DF2 search for a saddle and its ends in our DFT code, with the learned potential PET-MAD choosing the steps (83 atoms): 643 s on 16 vCPUs (AMD EPYC).", "rev-vdW-DF2 relaxation of a slab in our DFT code (64 atoms): 33 s on 16 vCPUs (AMD EPYC).", "rev-vdW-DF2 single point on a slab in our DFT code, with a search for lower electronic states, 3 runs (64 to 83 atoms): 22 to 869 s each on 16 vCPUs (AMD EPYC, Intel Xeon).", "r²SCAN+rVV10 single point on a slab in our DFT code, with a search for lower electronic states, 2 runs (64 to 83 atoms): 210 to 542 s each on 16 vCPUs (AMD EPYC, Intel Xeon).", "optB88-vdW single point on a slab in our DFT code, with a search for lower electronic states, 2 runs (64 to 83 atoms): 70 to 73 s each on 16 vCPUs (AMD EPYC, Intel Xeon).", "RPBE single point on a slab in our DFT code, with a search for lower electronic states, 2 runs (64 to 83 atoms): 50 to 132 s each on 16 vCPUs (AMD EPYC, Intel Xeon).", "searches for saddles and their ends with a learned potential, and not DFT (83 atoms): 15 s on one shared H100.", "rev-vdW-DF2 force constants of an adsorbate by finite differences in our DFT code, 4 runs (83 atoms): 478 to 690 s each on 16 vCPUs (AMD EPYC, Intel Xeon)."]}